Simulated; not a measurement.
{"formula": "Na2CoTeO6", "space_group": "Cc", "property": "a calculation that gave no result", "of": {"calculation": "magnetocrystalline anisotropy", "settings": {"functional": "r2SCAN", "self-consistent": false}}, "method": {"name": "magnetocrystalline anisotropy, for the crystal as relaxed in r²SCAN+U (U = 2.3 eV on Co)", "program": "dft"}, "notes": ["The remaining notes are on the crystal's structure and ground state.", "The crystal's structure is within 0.1 Å of space group P-31c.", "In our tests on oxides, the gap in r²SCAN with a U missed measured ones by 0.5 eV on average, and was about as often too wide as too narrow.", "r²SCAN+U can choose the wrong magnetic order, or give one to a crystal that really has none.", "With a U, an order of the d orbitals can distort a crystal far more than it really does."], "caution": "The crystal's structure or ground state is in some doubt; see the notes after the results.", "structure": {"cell": {"a": 5.058, "b": 8.804, "c": 10.471, "beta": 90.42}, "sites": [["Na", "4a", 0, 0.1637, 0], ["Na", "4a", 0.0009, 0.1682, 0.4321], ["Co", "4a", 0.4949, 0.3305, 0.2161], ["Te", "4a", 0.4996, 0.0006, 0.716], ["O", "4a", 0.1168, 0.3321, 0.613], ["O", "4a", 0.1857, 0.0301, 0.613], ["O", "4a", 0.2, 0.3551, 0.1134], ["O", "4a", 0.3017, 0.142, 0.819], ["O", "4a", 0.314, 0.474, 0.3191], ["O", "4a", 0.3856, 0.1724, 0.3186]], "relaxed_in": "r²SCAN+U (U = 2.3 eV on Co)", "starting_structure": "a guess, made by putting other elements into another crystal's structure, and relaxing or resizing it with learned potentials"}, "ground_state": {"method": "r²SCAN+U", "program": "dft", "energy_above_hull_meV_per_atom": 0, "magnetic_order": "antiferromagnetic", "kind_of_order_is_decided_in_this_method": false}, "notes_on_the_results": {"notes": ["The anisotropy is not settled, since the spins' response to spin–orbit coupling comes out unstable. An unstable response may be the method's fault, or the calculated collinear order may be no minimum.", "The remaining notes are on the crystal's structure and ground state.", "The crystal's relaxation began in space group P-31c with 20 atoms in the primitive cell, and didn't keep that symmetry.", "The magnetic order is undecided, since the lowest states are too close to rank with confidence."]}, "run_times": {"this_calculation": ["r²SCAN single point with force-theorem magnetic anisotropy, stopped by an error, 3 runs (40 atoms, 30 k-points, spin-polarised): 6.8 to 9.5 min each on 16 vCPUs (Intel Xeon), summing to 24 min."]}}